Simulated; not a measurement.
{"formula": "Ag6SiO4(SO4)", "space_group": "I4_1/amd", "property": "vacancy", "of": {"defect": "Ag vacancy", "site": ["Ag", "8e", 0, 0.25, 0.1095], "charge": 0}, "method": {"name": "r²SCAN supercell, relaxed in a fixed cell", "program": "dft", "known_error": "In 25 pure metals the vacancy's energy was 0.3 eV from the measured one on average and up to 1.1 eV off, and five vacancies other than O's in compounds with a gap were 0.2 to 1.1 eV too low; no alloy or metallic compound was checked, and of magnetic compounds only two oxides, whose O vacancies were 0.3 and 0.9 eV too high."}, "notes": ["It is in a supercell of 64 atoms that repeats every 9.8 Å.", "In the compound the chemical potential of Ag is at most its element's, and wherever it is lower, the vacancy costs less by as much.", "This functional tends to spread holes that may really be localised, with a distortion and a deep level, and no starting structure was made to localise one.", "Only the neutral defect was calculated, though in a crystal with a gap a charged one may cost less.", "An element's sites are numbered in the order in which the structure lists them.", "The remaining notes are on the crystal's structure and ground state.", "r²SCAN puts Cu's and Ag's filled d levels too high, so such a compound's gap is typically 0.8 to 1.5 eV too narrow, and can close."], "caution": "Some of these results are doubtful; see the notes after them.", "structure": {"origin_choice": 2, "cell": {"a": 6.934, "c": 18.055}, "sites": [["Ag", "8e", 0, 0.25, 0.1095], ["Ag", "16f", 0.2067, 0, 0], ["Si", "4a", 0, 0.75, 0.125], ["S", "4b", 0, 0.25, 0.375], ["O", "16h", 0, 0.0543, 0.8237], ["O", "16h", 0, 0.0749, 0.4224]], "relaxed_in": "r²SCAN", "starting_structure": "a measured one from the Crystallography Open Database"}, "values": {"formation_energy_with_its_atom_put_in_its_element_eV": 0.57, "the_same_with_no_atom_moved_eV": 0.73, "element_as": "fcc Ag (space group Fm-3m)", "change_of_net_moment_muB": null}, "ground_state": {"method": "r²SCAN", "program": "dft", "energy_above_hull_meV_per_atom": 0, "magnetic_order": "none"}, "notes_on_the_results": {"notes": ["Of the sites that DFT relaxed, the cheapest is Ag1.", "Relaxing moves the nearest atoms: 4 O by 0.12 Å outwards on average.", "It has no moment in this cell, where both spins share an odd number of electrons equally, though a lone vacancy would have at least one unpaired. The crystal's gap in r²SCAN is 0.09 eV, and the vacancy leaves 1.0 holes in the valence band or near it. Electrons or holes crowd the band of so small a cell, and an estimate of that, 0.15 eV, has been taken off the energy. Even so, the vacancy's energy can lie 0.5 eV from a lone one's.", "A learned potential (PET-OMat) gave DFT its first guesses, and found no other low minimum by pushing the atoms around this vacancy. Also relaxed: Ag2, 0.32 eV higher (its largest move is O's 0.15 Å)."]}, "run_times": {"this_property": ["The learned potential PET-OMat, relaxations of a supercell with a vacancy (63 atoms, 2 defect positions): 1.9 min on 16 vCPUs (AMD EPYC).", "r²SCAN relaxation in a fixed cell, 3 runs (16 k-points): from 42 s (63 atoms, 4 steps) to 65 s (63 atoms, 5 steps) on 16 vCPUs (AMD EPYC), summing to 2.5 min.", "r²SCAN single point, 8 runs: from 31 s (63 atoms, 16 k-points) to 3.5 min (63 atoms, 180 k-points) on 16 vCPUs (AMD EPYC), summing to 9.6 min.", "r²SCAN single point (32 atoms, 32 k-points): 12 s on 4 vCPUs (AMD EPYC).", "Together these used 3.8 vCPU-hours.", "Its runs, timed or not, include those on the perfect crystal, but not any shared ones behind its element's energy."]}}